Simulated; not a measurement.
{"material": "amorphous Sb₂₅Se₇₅", "family": "selector and phase-change alloys", "design": {"base": "Se", "second": "Sb", "second_percent": 25, "third": null, "third_percent": 0, "fourth": null, "fourth_percent": 0}, "nominal_atomic_percent": {"Sb": 25.0, "Se": 75.0}, "method": "A learned potential (a NEP) made 4 melts of about 100 atoms at 1400 K. The DFT code then cooled them on r²SCAN+rVV10's own forces, from 1200 to 300 K at 14 K/ps under 0.3 GPa, at Γ, with large-core PAW datasets, a cutoff of 300 eV, a smearing of 0.15 eV, steps of 10 fs and a loose convergence of the electrons. It then relaxed the atoms and the volume at 0 K, with its usual datasets. The load was chosen to bring six trial glasses near their measured densities when a learned potential cooled them. So fast a quench leaves more disorder than a real glass has, and the composition may really crystallise or unmix. The DFT code calculated the cells in r²SCAN+rVV10 at Γ, without spin. A cell counts as relaxed if no force is over 0.15 eV/Å. A learned potential proposes how the ions follow a strain or a field, and directions in which it slides are pinned. That can leave one cell's modulus a fifth too high. The moduli are Voigt's averages, an upper bound. Neighbours are counted within 0.4 Å of the sum of their covalent radii but not across four-membered rings, and their means are over the atoms. The mean bond length averages each kind of bond's median. The formation energy is from the elements' crystals, in the same build and at the same cutoff but on their own k-meshes, with no correction. The electrons' responses are plain r²SCAN's. ε∞ and the Born charges are by perturbation theory, on a shifted 2×2×2 mesh. The spectrum is the DFT code's, of independent electrons on a 2×2×2 mesh, with the empty bands raised by HSE06's shift. Tauc's line is fitted where α is 100,000 to 400,000 per cm. The index is at 1550 nm, from that spectrum alone. The index leaves out the defects' absorption, below the Tauc gap or under 0.25 eV in r²SCAN. From that cut up to the foot of the range of Tauc's fit, or to 0.2 eV above the cut if that is higher, ε₂ is capped by a curve of Tauc's form, (1 − cut/E)², which is scaled to meet the spectrum there, so that ε₂ falls to zero with no step. That shape is a choice. The index's standard error holds the cut and the cap still. A nearly gapless cell's index can be a fifth from the others'. In plain r²SCAN the mean gap of the cells is 1.28 eV at Γ, but 1.14 eV on the spectrum's mesh, so a gap at Γ can overstate a cell's band gap.", "check_against_measurements": "None of these values has been checked against measurements.", "density_g_per_cm3": {"mean": 4.762, "standard_error": 0.038, "cells": 4}, "youngs_modulus_gpa": null, "refractive_index": {"mean": 2.925, "standard_error": 0.04, "cells": 4}, "static_dielectric_constant": {"mean": 15.257, "standard_error": 1.268, "cells": 4}, "tauc_gap_ev": {"mean": 1.456, "standard_error": 0.026, "cells": 4}, "mean_coordination": {"mean": 2.285, "standard_error": 0.016, "cells": 4}, "mean_bond_length_angstrom": {"mean": 2.537, "standard_error": 0.001, "cells": 4}, "formation_energy_ev_per_atom": {"mean": -0.073, "standard_error": 0.001, "cells": 4}, "reuss_lower_bound_on_youngs_modulus_gpa": null, "neighbours": {"Sb": {"Se": {"number": 3.07, "median_distance_angstrom": 2.623}}, "Se": {"Sb": {"number": 1.023, "median_distance_angstrom": 2.623}, "Se": {"number": 1.0, "median_distance_angstrom": 2.361}}}, "spectrum": {"note": "Near and below the gap it includes the defect states that so fast a quench leaves. There one cell's transition can dominate, and so coarse a mesh can exaggerate it.", "photon_energy_ev": [0.5, 1.0, 1.5, 2.0, 2.5, 3.0, 3.5, 4.0, 4.5], "epsilon_2": [0.0, 0.0, 0.083, 2.58, 6.232, 8.999, 10.572, 11.071, 10.412]}, "each_cells_hse06_gap_between_levels_at_gamma_ev": [1.797, 1.756, 1.64, 1.778], "hse06_shift_of_the_spectrum_ev": 0.481, "each_cells_refractive_index": [2.932, 2.847, 3.033, 2.887], "notes_on_the_results": {"why_null": "Values of youngs_modulus_gpa and reuss_lower_bound_on_youngs_modulus_gpa that aren't known to be sound are left out.", "remarks": ["HSE06's highest filled and lowest empty levels at Γ may be a defect's.", "HSE06's shift is how much further apart it puts the six levels on each side of the gap, on average, than r²SCAN does.", "Tauc's line is fitted to the cells' mean r²SCAN spectrum of independent electrons, raised by HSE06's shift, where α is 100,000 to 400,000 cm⁻¹.", "The cells that have a spectrum have a mean density of 4.762 g/cm³.", "The index depends on the place and the shape of its cut. With a linear ramp from 0.2 eV below the cut to 0.2 eV above it, in place of the cap, it would be 2.926."]}, "run_times": ["melt and quench on a learned NEP in LAMMPS, and an anneal on PET-MAD-S 1.6, of which only 4 hot melts are used here, 6 runs (97 to 103 atoms): 1,225 to 1,747 s each on 4 vCPUs (AMD EPYC).", "r²SCAN+rVV10 dynamics in the DFT code, for one of a quench's four stages, 16 runs (97 to 103 atoms): 2,170 to 11,872 s each on 16 vCPUs (AMD EPYC, Intel Xeon).", "r²SCAN+rVV10 relaxation, 4 runs (97 to 103 atoms): 121 to 397 s each on 8 vCPUs (AMD EPYC, Intel Xeon).", "r²SCAN+rVV10 elastic constants in the DFT code, with the ions' moves proposed by the learned potential PET-MAD-S 1.6, 4 runs (97 to 103 atoms): 224 to 426 s each on 16 vCPUs (Intel Xeon).", "r²SCAN optical spectrum and HSE06 levels in the DFT code, 4 runs (97 to 103 atoms): 126 to 503 s each on 16 vCPUs (AMD EPYC, Intel Xeon).", "r²SCAN response to a field in the DFT code, 4 runs (97 to 103 atoms): 526 to 849 s each on 16 vCPUs (Intel Xeon).", "r²SCAN+rVV10 force constants in the DFT code, along moves proposed by the learned potential PET-MAD-S 1.6, 4 runs (97 to 103 atoms): 157 to 685 s each on 16 vCPUs (Intel Xeon)."]}